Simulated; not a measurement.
{"formula": "Sc6Ir5Pt", "space_group": "Cmmm", "property": "magnetic ground state among collinear orders", "method": {"name": "r²SCAN", "program": "dft", "known_error": "On metals with no moment on V to Ni or in an f shell in our tests, it told rightly whether a magnet has a net moment or is an antiferromagnet in 4 of 7, gave moments to 7 of 18 that have no magnetic order, and made weak magnets' moments several times too large. Its competing phases and elements may have used any of our builds. Put on one zero, their energies agreed within 0.13 meV per atom in nine of ten, but about one magnetic run in fifty ended in another state."}, "notes": ["The moments are spins alone, and a site's is that within a sphere whose radius is about 0.4 of its atom's shortest bond.", "A label such as Ir1 counts that element's sites, in the structure's order.", "The polarisation is averaged over about 0.1 eV.", "The values leave out spin–orbit coupling."], "caution": "Some of these results are doubtful; see the notes after them.", "values": {"magnetic_order": "ferromagnetic", "kind_of_order_is_decided_in_this_method": false, "net_moment_μB_per_formula_unit": 0.27, "magnetisation_T": 0.015, "site_moments_μB": {"Ir1": 0.12, "Ir2": 0.12}, "spin_polarisation_at_fermi_level_percent": 23}, "structure": {"cell": {"a": 4.584, "b": 13.751, "c": 6.385}, "sites": [["Sc", "4k", 0, 0, 0.248], ["Sc", "8n", 0, 0.3323, 0.2494], ["Ir", "2b", 0.5, 0, 0], ["Ir", "4i", 0, 0.1664, 0], ["Ir", "4j", 0, 0.1667, 0.5], ["Pt", "2c", 0.5, 0, 0.5]], "relaxed_in": "r²SCAN", "starting_structure": "a calculated one from the Alexandria database"}, "ground_state": {"method": "r²SCAN", "program": "dft", "energy_above_hull_meV_per_atom": 15}, "notes_on_the_results": {"notes": ["The magnetic order is undecided, since a rougher run with opposed spins, which are slight within the atomic spheres, ended near or below parallel spins and wasn't followed up. The values are for the lowest of the other states. DFT often gives a metal weak moments that the real one lacks, so this one's may not be real.", "No state is clearly lower than this one, of those found from 15 collinear starts. One rougher run, whose opposed spins are slight within the atomic spheres, ended 1.6 meV per magnetic atom above parallel spins, and isn't counted among the other states. The atoms that count as magnetic here are 3/5 of the Ir."]}}